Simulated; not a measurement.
{"formula": "Ba2AgCuS2F2", "space_group": "P-4m2", "property": "Seebeck coefficient against doping and temperature", "of": {"carriers": "electrons"}, "method": {"name": "Boltzmann equation at a constant relaxation time, on r²SCAN's bands with spin–orbit coupling", "program": "The DFT code and BoltzTraP2 26.3.1", "known_error": "In our only tests with gaps over 1 eV in r²SCAN, on three oxides and TiCoSb, whose gaps reach 2.2 eV, it fell short of all 14 measured coefficients, typically by a third. Our checks add no k-points between the lines that a note describes, so a value can occasionally be off by several times what they show, above all where many bands cross near an edge, as in a supercell."}, "notes": ["Each mass is that of one parabolic band with as many electrons and the same conductivity or Seebeck coefficient.", "The values without an axis are for grains of all orientations side by side.", "While one sign of carrier conducts, the coefficient depends on how the relaxation time changes with energy, and not on its length. The second set of values has scattering in proportion to the density of states, which in doped crystals missed measurements by more, nearly always falling short, and sometimes had the wrong sign.", "The highest power factor is sought among the dopings of 10¹⁷ to 10²¹ per cm³ that give the coefficient the carriers' own sign, and leave the Fermi level within 0.5 eV of the gap.", "Doping only moves the Fermi level in the static crystal's bands, which is crude at 10²¹ per cm³. Phonon drag and polarons are left out, and whether the crystal can be so doped or so heated isn't calculated.", "The remaining notes are on the crystal's structure and ground state.", "r²SCAN puts Cu's and Ag's filled d levels too high, so such a compound's gap is typically 0.6 to 1.1 eV too narrow, and can close."], "caution": "Some of these results are doubtful; see the notes after them.", "structure": {"cell": {"a": 4.184, "c": 9.2}, "sites": [["Ag", "1a", 0, 0, 0], ["Ba", "2g", 0, 0.5, 0.3279], ["Cu", "1b", 0.5, 0.5, 0], ["S", "2g", 0, 0.5, 0.8383], ["F", "1c", 0.5, 0.5, 0.5], ["F", "1d", 0, 0, 0.5]], "relaxed_in": "r²SCAN", "starting_structure": "a calculated one from the Open Quantum Materials Database"}, "values": {"net_doping_per_cm3": [1e+18, 1e+19, 1e+20, 1e+21], "seebeck_coefficient_microvolt_per_K": {"300 K": [-379, -191, -59, null], "600 K": [-471, -277, -110, null], "900 K": [-527, -331, -152, null]}, "seebeck_coefficient_with_scattering_by_density_of_states_microvolt_per_K": {"300 K": [-330, -146, -28, null], "600 K": [-416, -222, -60, null], "900 K": [-466, -270, -90, null]}, "seebeck_coefficient_by_axis_microvolt_per_K": {"a": {"300 K": [-379, -191, -60, null], "600 K": [-473, -278, -113, null], "900 K": [-531, -335, -158, null]}, "c": {"300 K": [-379, -190, -57, null], "600 K": [-468, -273, -102, null], "900 K": [-516, -319, -134, null]}}, "conductivity_over_relaxation_time_1e18_per_ohm_m_s": {"300 K": [0.066, 0.65, 5.6, null], "600 K": [0.06, 0.59, 5.2, null], "900 K": [0.053, 0.53, 4.7, null]}, "conductivity_over_relaxation_time_by_axis_1e18_per_ohm_m_s": {"a": {"300 K": [0.073, 0.71, 6.2, null], "600 K": [0.067, 0.66, 5.9, null], "900 K": [0.06, 0.59, 5.4, null]}, "c": {"300 K": [0.052, 0.51, 4.3, null], "600 K": [0.047, 0.46, 4.0, null], "900 K": [0.04, 0.4, 3.4, null]}}, "undoped_seebeck_coefficient_microvolt_per_K": {"900 K": -641}, "undoped_seebeck_coefficient_with_scattering_by_density_of_states_microvolt_per_K": {"900 K": -1038}, "undoped_seebeck_coefficient_by_axis_microvolt_per_K": {"a": {"900 K": -520}, "c": {"900 K": -1121}}, "undoped_conductivity_over_relaxation_time_1e18_per_ohm_m_s": {"900 K": 5.7e-05}, "undoped_conductivity_over_relaxation_time_by_axis_1e18_per_ohm_m_s": {"a": {"900 K": 6.8e-05}, "c": {"900 K": 3.5e-05}}, "undoped_carriers_of_each_sign_per_cm3": {"900 K": 850000000000000.0}, "fermi_level_above_the_conduction_band_bottom_eV": {"300 K": [-0.05, 0.02, 0.17, null], "600 K": [-0.15, -0.03, 0.15, null], "900 K": [-0.29, -0.1, 0.12, null]}, "conductivity_mass_in_electron_masses": {"300 K": [0.43, 0.44, 0.51, null], "600 K": [0.47, 0.48, 0.54, null], "900 K": [0.53, 0.53, 0.6, null]}, "seebeck_mass_in_electron_masses": {"300 K": [0.41, 0.41, 0.43, null], "600 K": [0.42, 0.42, 0.44, null], "900 K": [0.43, 0.43, 0.45, null]}, "highest_power_factor_over_relaxation_time_1e10_W_per_m_K2_s": {"300 K": 2.6, "600 K": 6.6, "900 K": 11}, "doping_at_that_power_factor_per_cm3": {"300 K": 2e+19, "600 K": 6e+19, "900 K": 1e+20}, "seebeck_coefficient_at_that_power_factor_microvolt_per_K": {"300 K": -137, "600 K": -144, "900 K": -154}, "gap_of_these_bands_eV": 1.9}, "ground_state": {"method": "r²SCAN", "program": "dft", "energy_above_hull_meV_per_atom": 32, "magnetic_order": "none"}, "notes_on_the_results": {"notes": ["The bands have a gap of 1.90 eV, against a gap of 1.92 eV without spin–orbit coupling.", "Within 0.3 eV of their bottom, the conduction bands have minima at Γ (one valley).", "The sums count the calculated bands' states within 1.2 eV of the band edges, with BoltzTraP2's limit on the Fermi function's argument (fd._FD_XMAX) set to 60. For the second set, our script finds the mean squared velocity at each energy in bins of 0.005 meV, on up to eight randomly shifted k-meshes.", "BoltzTraP2 interpolated the bands from 380 k-points that symmetry leaves distinct, and misses further points near the edges by about 1 meV. The crystal's lattice planes lie up to 9.2 Å apart, so each k-point near a band edge was put on a line of 16 across the zone, at right angles to those planes. As a check, the sums were repeated with lines of half as many, and with a Fourier series that is smoother from one line to the next, each time with other random shifts. That changes the given tables of Seebeck coefficients and conductivities by 1% or less, with a coefficient's size taken as at least 86 μV/K and at most 500.", "The undoped values hang on the gap, and the coefficient above all on the assumption that electrons and holes have the same relaxation time. At 900 K they hold only for a perfect crystal, since a real one's defects can outnumber so few carriers. At 300 and 600 K so few carriers cross the gap that they aren't given.", "A null Seebeck coefficient at one doping is where the Fermi level would lie over 0.5 eV beyond the gap, which wasn't calculated."]}, "run_times": {"this_property": ["r²SCAN+SOC single point with band energies, 2 runs (8 atoms, 64 k-points): 14 s (bands at 40 k-points) and 20 s (bands at 57 k-points) on 16 vCPUs (Intel Xeon).", "r²SCAN+SOC single point with band energies (8 atoms, 64 k-points, bands at 20 k-points): 40 s on 4 vCPUs (Intel Xeon).", "r²SCAN+SOC single point with band energies, 2 runs (8 atoms, 64 k-points): 70 s (bands at 146 k-points) and 2.8 min (bands at 147 k-points) on 4 vCPUs (Intel Xeon).", "BoltzTraP2, band interpolation and Boltzmann transport, 3 runs (8 atoms, 14 bands): from 17 s (208 irreducible k-points) to 23 s (380 irreducible k-points) on 4 vCPUs (AMD EPYC), summing to 60 s.", "BoltzTraP2, band interpolation and search for valleys (8 atoms, 14 bands, 93 irreducible k-points): 2 s on 4 vCPUs (Intel Xeon).", "Together these used 32 vCPU-minutes."]}}